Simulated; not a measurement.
{"formula": "Gd2Ir3Al9", "space_group": "Cmcm", "property": "magnetic moments under pressure", "method": {"name": "r²SCAN, from cells of slightly less and more volume with the shape and atoms relaxed, at 0 K", "program": "dft", "known_error": "In our tests of r²SCAN on three strongly magnetic metals, the net moment's fall with pressure was within 12% of the measured one in two of them, but three times too small in YFe₂, and in 29 crystals whose d ln m/d ln V was 1 or more, another meta-GGA found no magnetic order in half, and typically differed by a factor of two in the rest."}, "notes": ["The values leave out spin–orbit coupling.", "The remaining notes are on the crystal's structure and ground state.", "r²SCAN can choose the wrong magnetic order in a metal."], "caution": "The crystal's structure or ground state is in some doubt; see the notes after the results.", "values": {"log_moment_slope_with_log_volume": 0.08, "hydrostatic_bulk_modulus_GPa": 137}, "structure": {"cell": {"a": 13.003, "b": 7.588, "c": 9.464}, "sites": [["Gd", "8g", 0.1618, 0.167, 0.25], ["Ir", "4a", 0, 0, 0], ["Ir", "8e", 0.3283, 0, 0], ["Al", "4c", 0, 0.8699, 0.25], ["Al", "8f", 0, 0.3337, 0.0473], ["Al", "8g", 0.1042, 0.5565, 0.25], ["Al", "16h", 0.1668, 0.1685, 0.5734]], "relaxed_in": "r²SCAN", "starting_structure": "a calculated one from the Materials Project"}, "ground_state": {"method": "r²SCAN", "program": "dft", "energy_above_hull_meV_per_atom": 0, "magnetic_order": "antiferromagnetic", "kind_of_order_is_decided_in_this_method": false}, "notes_on_the_results": {"notes": ["With 2% less and more volume (steps of 0.02 in ln V), and the shape and atoms relaxed, in the same magnetic order, the pressure changes by +2.86 and −2.63 GPa, which is a bulk modulus of 137 GPa. Each 1% of volume changes a by 0.30%, b by 0.28% and c by 0.42%.", "The integral of the spin density's size, which is 1.08 μB per atom, changes by −0.16% when squeezed and by +0.17% when stretched, so d ln m/d ln V is 0.08.", "The remaining notes are on the crystal's structure and ground state.", "The magnetic order is undecided, since the lowest states are too close to rank with confidence."]}, "run_times": {"this_property": ["r²SCAN relaxation in a fixed cell, 6 runs (56 atoms, 96 k-points, spin-polarised): from 80 s (1 step) to 2.6 min (5 steps) on 16 vCPUs (AMD EPYC), summing to 12 min."]}}